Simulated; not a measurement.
{"property": "adsorption energy", "adsorbate": "C5Me5H", "adsorbate_name": "pentamethylcyclopentadiene", "adsorbate_formula": "C10H16", "surface": "bare Cu(111)", "series": ["Adsorption of the cyclopentadienes on bare Cu(111), changing the alkyl groups", "Adsorption of C5Me5H on the metals, nitrides and oxides that meet in selective deposition, changing the surface"], "definition": "The energy of the slab with one adsorbate, less those of the relaxed clean slab and the free adsorbate, so that a negative one means binding. It has no zero-point, thermal or spin–orbit term.", "method": "Plane-wave PAW DFT, with a dipole correction and Gaussian smearing of 0.2 eV, extrapolated to none. r²SCAN+rVV10 relaxed the slabs at a cutoff of 570 eV with a shifted 2×2 mesh, and their energies are single points with a shifted 4×4 mesh. rev-vdW-DF2 and vdW-DF2 each relaxed the lowest structure and its references again, with no search of its own (so a looser form may be lower in it) and with the slab scaled to its own lattice, at 510 eV (570 for vdW-DF2). The free adsorbate is in a box, at Γ with 0.01 eV of smearing, relaxed from a conformer that the learned potential OrbMol chose. The DFT code's cutoffs are the middle of a smooth edge, and its single points have its search for lower electronic states. The slab's runs have no spin.", "slab": "The slab was cut from the bulk crystal, with 4 atomic layers. The lowest 2 are held at the bulk's places. Its cell has 64 Cu, and one adsorbate on one side, which is 1.14 per nm².", "search": "The learned potential PET-MAD with D3 and another learned potential proposed poses from 240 starts and 64 further moves. DFT took a few steps in 9 trials, and went on to relax 2. The search was for the whole molecule, and didn't look for its reactions, whose products may lie much lower. Starts were put in contact, so a barrier may lie between the gas and a structure here.", "known_errors": "Against 16 measured energies of NH₃ and small organic molecules on Cu, Ag, Au and Pt, r²SCAN+rVV10 failed our check. It missed them by 0.22 eV on average (31% of their mean), always binding too strongly, and changes between like cases by 0.22 eV (42%). The other methods' errors in the energies were 11% in rev-vdW-DF2, 34% in vdW-DF2 and 55% in RPBE (4 cases). Against the RPA on its own structures, on Cu, Ru, Mo and TiN, r²SCAN+rVV10 bound molecules more strongly by 0.42 eV on average (44%, in 38 cases), and atoms and radicals by 0.45 eV (12%, in 17). rev-vdW-DF2 did so by 21% and 13%. In 70 random cases, two searches that were at least as thorough as this one differed by over 0.05 eV in five (by up to 1.2 eV, or about 50%), and in a sixth only one of them found a minimum with the molecule whole. So a lower structure is missed in a few per cent or more. In 25 cases, 1.3 to 2 times the area moved the energy by 0.02 eV on average (1%), and 0.19 at most. On ten metallic faces two more held layers moved CO's and O's energies by 0.06 eV on average (2%), and by 0.13 at most.", "adsorption_energy_eV": {"r²SCAN+rVV10": -1.21, "rev-vdW-DF2": -0.95, "vdW-DF2": -0.77}, "agreement": "The 3 functionals agree on the sign. They span 0.44 eV, or 36% of r²SCAN+rVV10's value.", "log10_of_the_desorption_rate_per_s": {"about": "Only an estimate, which takes the binding energy for the barrier. Its prefactor of 1e16 per second is assumed, and could be off by two or three powers of ten. Each 0.1 eV of error in the energy is about another, and r²SCAN+rVV10 mostly binds too strongly, so the true rate is probably higher, and may lie outside the range. A reaction may come first.", "150 °C": {"r²SCAN+rVV10": 2, "range_over_the_functionals": [2, 7]}, "300 °C": {"r²SCAN+rVV10": 5, "range_over_the_functionals": [5, 9]}}, "in_r²SCAN+rVV10": {"geometry": {"about": "A bond here is a distance within 0.4 Å of the sum of two covalent radii, or 0.3 Å with H, and a partial one within about 0.7 Å.", "binding": "Its H is near enough to the surface's Cu for a long or partial bond.", "bonds_to_the_surface": {"adsorbate H (which had bonds to 1 C) to surface Cu": {"ang": [2.08], "bond_index_ICOBI": [0.03]}}, "height_of_its_lowest_C_over_the_outermost_Cu_ang": 3.02, "its_most_changed_bonds_free_and_adsorbed_ang": {"C–H": [[1.101, 1.119], [1.095, 1.099], [1.095, 1.098], [1.094, 1.097]], "C–C": [[1.35, 1.36], [1.35, 1.36], [1.506, 1.503], [1.506, 1.503]]}, "largest_move_in_the_slab_but_for_H_ang": {"Cu": 0.04}, "shortest_distance_to_its_periodic_images_ang": 3.51}, "parts_of_the_energy_eV": {"straining_the_slab": 0.02, "straining_the_adsorbate": 0.07, "between_its_periodic_images_without_the_slab": -0.04, "joining_the_two_in_those_shapes": -1.26}, "rVV10's_term_within_the_whole_eV": -0.77, "bader_charges_e": {"net_on_the_adsorbate's_atoms": -0.03, "at_its_closest_bonds_before_and_after": {"adsorbate H (which had bonds to 1 C)": [0.0, -0.01], "surface Cu": [-0.03, -0.01]}}, "dipole_of_the_free_adsorbate_debye": 0.09, "work_function_clean_and_covered_eV": [4.93, 3.83], "d_band_centre_of_the_clean_site_from_the_fermi_level_eV": {"Cu": -2.6}, "other_relaxed_structures": [{"binding": "Its H is near enough to the surface's Cu for a long or partial bond.", "closest_bonds": ["adsorbate H (which had bonds to 1 C) to surface Cu, 2.22 Å"], "energy_from_the_same_zero_eV": -0.99}], "structure": {"about": "In Å, from the slab's nearest atom, with z along the outward normal.", "cell_ang": [[10.07, 0.0, 0.0], [-5.035, 8.721, 0.0], [0.0, 0.0, 27.0]], "adsorbate": ["C -2.42 3.42 3.26", "C -1.86 2.04 3.11", "C -0.56 1.67 3.07", "C 0.66 2.51 3.19", "C -0.48 0.17 3.04", "C 0.39 -0.45 4.13", "C -1.92 -0.27 3.06", "C -2.32 -1.70 3.19", "C -2.71 0.84 3.11", "C -4.19 0.90 3.25", "H -1.66 4.18 3.11", "H -3.23 3.60 2.55", "H -2.84 3.55 4.26", "H 0.46 3.56 2.97", "H 1.09 2.45 4.20", "H 1.45 2.18 2.50", "H -0.03 -0.15 2.07", "H 0.01 -0.19 5.12", "H 1.42 -0.10 4.05", "H 0.40 -1.54 4.05", "H -1.71 -2.34 2.54", "H -3.36 -1.86 2.93", "H -2.17 -2.06 4.22", "H -4.67 -0.06 3.06", "H -4.47 1.22 4.26", "H -4.64 1.63 2.56"], "nearest_atoms_of_the_slab": ["Cu 0.00 0.00 0.00", "Cu 1.25 2.19 0.01", "Cu -1.27 -2.18 0.00", "Cu -2.54 4.38 0.02", "Cu -3.80 2.20 0.00", "Cu -3.80 -2.17 0.01", "Cu -5.06 0.01 0.01", "Cu -2.54 0.01 0.06", "Cu -6.31 2.19 0.01", "Cu -0.02 4.38 0.01", "Cu -1.27 2.20 0.06", "Cu 1.25 -2.17 0.02", "Cu -5.05 4.37 0.02", "Cu 2.51 0.01 0.02", "Cu -2.53 -4.35 0.01"]}}, "as_the_other_functionals_relaxed_it": {"rev-vdW-DF2": {"lattice_longer_by_percent": 1.3, "distance_from_its_H_to_Cu_ang": 2.17}, "vdW-DF2": {"lattice_longer_by_percent": 5.4, "binding": "No atom of it is within bonding distance of the surface, and it has no ordinary hydrogen bond.", "distance_from_its_H_to_Cu_ang": 2.56}}, "orbital_levels_from_the_vacuum_eV": {"about": "An empty level within 1.2 eV of the vacuum is left out.", "r²SCAN+rVV10": {"free_adsorbate": {"highest_filled": -4.58}}}, "runs_below": "They are those on the slab with its adsorbate, and any that ran out of memory. The references' had like inputs, and are left out with their warnings. The first steps were stopped after six on purpose, which the DFT code can call a failure.", "run_times": ["relaxations with a learned potential, and not DFT (90 atoms): 33 s on one shared H100.", "search for poses with the learned potential PET-MAD-S 1.6.0 and D3 (90 atoms): 1,140 s on 16 vCPUs (AMD EPYC).", "r²SCAN+rVV10 first steps from several poses in the DFT code, 3 runs (90 atoms): 294 to 1,176 s each on 8 vCPUs (AMD EPYC).", "r²SCAN+rVV10 relaxation, 2 runs (90 atoms): 711 to 772 s each on 8 vCPUs (AMD EPYC).", "r²SCAN+rVV10 single point, 2 runs (90 atoms): 366 to 572 s each on 16 vCPUs (AMD EPYC).", "rev-vdW-DF2 relaxation (90 atoms): 468 s on 8 vCPUs (AMD EPYC).", "rev-vdW-DF2 single point (90 atoms): 103 s on 16 vCPUs (Intel Xeon).", "vdW-DF2 relaxation (90 atoms): 468 s on 8 vCPUs (AMD EPYC).", "vdW-DF2 single point (90 atoms): 147 s on 16 vCPUs (AMD EPYC)."]}